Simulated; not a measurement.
{"step": "C–H → bare C + H in a nearby bond, in a cell of charge +1", "site": "a dangling bond on C, backed by three Si", "place": "0.8 Å into the 4H-SiC from interface 2, the C face, (000-1), of 4H-SiC under SiO₂", "stack": "SiO₂ on the polar faces of 4H-SiC", "series": ["H that leaves one passivated site, to end in a nearby bond (at H187, a dangling bond on C, backed by three Si) in a stack of SiO₂ on the polar faces of 4H-SiC, by the charge", "the step X–H → bare X + H in a nearby bond, in a cell of charge +1 (X is the site's own atom), at the dangling bonds in a stack of SiO₂ on the polar faces of 4H-SiC"], "model": "The clean cell has 282 atoms and is 11.1 × 11.1 Å in the plane. It repeats 15 Å of 4H-SiC and 11 Å of amorphous SiO₂, with no vacuum. In the plane the 4H-SiC has r²SCAN's lattice constant (a = 3.078 Å). The film is one small, fully bonded network of about 2.2 g/cm³, which stands in for the glass. Interface 1 has 11 Si–O bonds to the film, with one C adatom on three Si. Interface 2 has eight C–Si and three C–O bonds to the film. The cell is one of 48 networks that were annealed by switching bonds under a model of springs, with eight H atoms on chosen sorts of site. The learned potential PET-MAD relaxed the lowest, and r²SCAN chose among eight for a low energy, a clean gap, a small field in the channel and a usual density. The cell was aged until 47 anneals and pushes with PET-MAD proposed nothing that r²SCAN put 0.01 eV lower. r²SCAN then relaxed its atoms and its period. A real interface has many local structures, and this is only one.", "method": "Plane-wave PAW DFT in our DFT code, with waves that fade out about a cutoff of 510 eV and end at 561, the one k-point (¼, ¼, ¼) and 0.01 eV of Gaussian smearing. A model of springs sketched routes for this step, with its possible partners and the sides from which they meet. A learned potential followed those, and proposed 4 routes. The meta-GGA r²SCAN took a single point at each one's top, and relaxed the ends of each, with all atoms free in a fixed lattice. It ran a climbing-image nudged elastic band of five inner images on 3 of them, and the one with about the lowest top is given, with a preference for the named bonds and for low ends. The screened hybrid HSE06 then relaxed that route's ends and band again. The values in the double range-separated hybrid HISS are single points on HSE06's structures. A charge's periodic images are removed by this study's own solution of Komsa and Pasquarello's model for layered dielectrics. A band edge is the bulk's in the same functional, lined up by the potential in its layer. Every functional's start, top and end were solved with a search for lower electronic states. This is one step at one site of one model, and another mechanism can be lower. The energies have no vibrations, tunnelling or temperature.", "known_errors": "Against 10 measured activation energies of H₂'s reaction with dangling bonds and of the H's loss, with zero-point terms, HSE06 was 0.35 eV off on average (16% of their size). That missed our marks, but beat predicting no change between like cases. The others' mean misses were: HISS 0.36 eV (17%), r²SCAN 0.39 eV (18%). At the Si and Ge of a channel, its barriers counted from H₂ in the gas were on average 0.33 eV too low (21%), and its energies to free an H atom 0.48 eV too high (18%). Some of the measured barriers count from H₂ dissolved in the oxide, which could move that first error by 0.1 eV (6%) either way. Those are all in Si, SiGe, SiC or SiO₂, and no other material's, passivant's or step's energy was checked. This stack's HSE06 barrier for holes from 4H-SiC into amorphous SiO₂, at its (0001) face, is 0.64 eV (23%) under the median of 4 laboratories' measurements, which span 1.1 eV. This stack's HSE06 barrier for electrons from the valence edge of 4H-SiC into amorphous SiO₂, at its (0001) face, is 0.72 eV (12%) under one laboratory's measurement. In 162 cases drawn at random, a wider search from another seed found a top over 0.1 eV lower in r²SCAN for 11, by up to 1.05 eV (65% of its barrier). In 124 cases, VASP's r²SCAN barrier on the same structures differed by 0.01 eV on average (0.9%).", "notes": ["In HSE06 and r²SCAN H283 ends on C13 alone, and not midway in a bond.", "In HSE06, HISS and r²SCAN the start has a hole in the stack's own bands, or on atoms further from the site. Its energy then may depend on this thin cell, so no barrier or reaction energy uses it."], "conventions": "The reaction energy is the end's less the start's. Each is this route's own local minimum, with the reactants or the products side by side, and their lowest form can lie well under it. Atoms keep their numbers in the clean stack, but for added ones and the site's own H, which follow those, and z runs across the layers. Each near atom is given in one periodic image, so a bond may cross the cell's edge. An IAO charge is an atom's charge in our DFT code's intrinsic atomic orbitals. This thin cell's gap is wider than the bulk's, so it can hold a carrier on atoms that it would leave in a thick layer.", "bonds_in_HSE06": {"broken": ["C2–H283"], "formed": ["C13–H283"]}, "reverse_barrier_eV": {"HSE06": 1.03, "HISS": 1.22, "r²SCAN": 0.94}, "eV over the neutral passivated site alone and a hole at the valence edge of 4H-SiC": {"top": {"HSE06": 3.19, "HISS": 3.15, "r²SCAN": 3.41}, "end": {"HSE06": 2.16, "HISS": 1.93, "r²SCAN": 2.47}}, "paths": {"HSE06": {"distance_along_it_angstrom": [0.0, 0.59, 1.15, 1.67, 2.09, 2.6, 3.05], "uncorrected_energy_eV": [0.0, 0.38, 1.62, 3.06, 2.45, 2.11, 2.02], "lengths_angstrom": {"C2–H283": [1.1, 1.1, 1.13, 1.55, 2.01, 2.39, 2.66], "C13–H283": [3.17, 2.65, 2.1, 1.51, 1.16, 1.12, 1.12], "Si17–H283": [2.41, 2.13, 1.81, 1.67, 1.75, 1.85, 1.88]}}, "r²SCAN": {"distance_along_it_angstrom": [0.0, 0.52, 1.11, 1.66, 2.08, 2.54, 2.98], "uncorrected_energy_eV": [0.0, 0.29, 1.48, 3.26, 2.69, 2.39, 2.31], "lengths_angstrom": {"C2–H283": [1.1, 1.1, 1.13, 1.58, 2.05, 2.39, 2.65], "C13–H283": [3.17, 2.72, 2.13, 1.51, 1.15, 1.12, 1.12], "Si17–H283": [2.41, 2.17, 1.83, 1.67, 1.76, 1.85, 1.88]}}}, "hydrogen's_vibrations_in_r²SCAN": {"moving_atoms_with_all_others_held": ["H283"], "harmonic_modes_per_cm": {"start": [926, 955, 2910], "top": ["1621i", 857, 1592], "end": [729, 1315, 2588]}, "zero_point_energy_to_add_eV": {"barrier": {"H": -0.145, "D": -0.103}, "reverse_barrier": {"H": -0.135, "D": -0.096}, "reaction_energy": {"H": -0.01, "D": -0.007}}}, "rates": {"about": "Estimates as (kT/h) exp(−barrier/kT), with any zero-point term above, and with no entropy or tunnelling. They are for atoms that already lie as at that end, so the supply of a reactant isn't in them. A barrier under 0.15 eV has none, nor has a path with no top between its ends, or an end that is held or that lies over a dip. The isotope ratio is from the harmonic partition functions of the modes above. An error of 0.1 eV is a factor of 18 at 125 °C, and of 6 at 400 °C.", "reverse at 125 °C": {"log10_per_second": {"HSE06": 1.6, "HISS": -0.8, "r²SCAN": 2.7}, "spread_in_decades": 3.5, "rate_over_that_with_D_for_every_moving_H": 3.3}, "reverse at 400 °C": {"log10_per_second": {"HSE06": 6.4, "HISS": 5.0, "r²SCAN": 7.1}, "spread_in_decades": 2.1, "rate_over_that_with_D_for_every_moving_H": 2.1}}, "electrons_in_HSE06": {"gap of 4H-SiC, eV": 3.13, "start": {"iao_charges": {"H283": 0.22, "C2": -0.99, "C13": -1.12, "Si17": 1.08}, "hirshfeld_spins": {"C14": 0.02, "C3": 0.02, "C133": 0.02, "C92": 0.01}}, "top": {"iao_charges": {"H283": 0.28, "C2": -0.8, "C13": -1.09, "Si17": 1.12}, "hirshfeld_spins": {"C2": 0.52}, "localised orbitals over the valence edge of 4H-SiC": [{"eV": 0.59, "spin": "down", "filling": 0.0, "largest_shares": {"C2": 0.42, "H283": 0.1}}]}, "end": {"iao_charges": {"H283": 0.24, "C2": -0.82, "C13": -1.03, "Si17": 1.11}, "hirshfeld_spins": {"C2": 0.6}, "localised orbitals over the valence edge of 4H-SiC": [{"eV": 1.6, "spin": "down", "filling": 0.0, "largest_shares": {"C2": 0.56}}]}}, "ends_in_HSE06": {"start": [{"atom": "H283", "bonds_angstrom": {"C2": 1.097}}, {"atom": "C2", "bonds_angstrom": {"H283": 1.097, "Si17": 1.861, "Si19": 1.875, "Si16": 1.877}, "bond_angles_degrees": [106.1, 108.5, 108.6, 108.7, 112.2, 112.5]}, {"atom": "C13", "bonds_angstrom": {"Si201": 1.858, "Si17": 1.865, "Si24": 1.867, "Si25": 1.896}, "bond_angles_degrees": [92.3, 108.6, 108.7, 110.0, 110.3, 125.3]}, {"atom": "Si17", "bonds_angstrom": {"C2": 1.861, "C13": 1.865, "C32": 1.877, "C3": 1.881}, "bond_angles_degrees": [108.7, 109.3, 109.6, 109.6, 109.8, 109.9]}], "end": [{"atom": "H283", "bonds_angstrom": {"C13": 1.121}}, {"atom": "C2", "bonds_angstrom": {"Si17": 1.824, "Si16": 1.852, "Si19": 1.856}, "bond_angles_degrees": [113.1, 113.6, 116.9]}, {"atom": "C13", "bonds_angstrom": {"H283": 1.121, "Si24": 1.923, "Si25": 1.957, "Si201": 1.973}, "bond_angles_degrees": [70.7, 90.1, 108.0, 110.5, 117.9, 131.3]}, {"atom": "Si17", "bonds_angstrom": {"C32": 1.814, "C2": 1.824, "C3": 1.873}, "bond_angles_degrees": [110.0, 112.3, 115.0]}]}, "near_atoms_in_HSE06_angstrom": {"start": {"H283": [1.4, -0.2, -0.63], "C13": [-1.49, 0.46, 0.49], "C2": [1.48, -0.21, 0.46], "Si17": [0.2, 0.99, 1.09], "Si201": [-1.9, -0.09, -1.23], "Si16": [1.05, -1.93, 1.08], "O246": [-0.93, -1.18, -1.96], "Si24": [-1.87, -1.23, 1.2], "O256": [0.31, 2.46, -0.99], "C1": [-0.65, -2.48, 0.47], "C3": [0.56, 2.71, 0.42], "O242": [-1.86, 1.25, -2.17], "C32": [0.22, 1.02, 2.96], "Si19": [3.22, 0.31, 0.93], "Si214": [-1.1, 2.67, -1.82], "Si25": [-2.77, 1.73, 1.09], "O258": [-3.25, -1.07, -0.94], "C31": [1.07, -1.92, 2.96], "Si46": [-0.19, -0.7, 3.62], "C6": [-3.54, -1.54, 0.43], "O266": [3.03, -1.62, -1.91], "C11": [2.34, -3.12, 0.46], "Si206": [2.33, -2.97, -1.38], "C34": [3.22, 0.31, 2.86], "Si48": [1.94, 1.54, 3.52], "Si58": [-1.06, 2.25, 3.59]}, "top, those over 0.1 Å from the start": {"H283": [0.0, 0.0, 0.0], "C13": [-1.39, 0.41, 0.45], "C2": [1.41, -0.2, 0.6], "Si17": [0.22, 1.11, 1.22]}, "end, those over 0.1 Å from the start": {"H283": [-0.73, 0.81, -0.34], "C2": [1.5, -0.22, 0.65], "Si17": [0.29, 1.01, 1.22], "Si201": [-2.06, -0.15, -1.34], "O246": [-1.05, -1.22, -1.98], "O256": [0.23, 2.35, -0.96], "O258": [-3.38, -1.04, -0.95]}}, "other_routes_in_r²SCAN": ["Its top lies 0.07 eV over the given one's.", "Its top lies 0.16 eV over the given one's."], "run_times": ["r²SCAN relaxation in our DFT code (282 atoms): 48 s on 16 vCPUs (AMD EPYC).", "r²SCAN single point with a search for lower states in our DFT code, 4 runs (282 atoms): 100 to 453 s each on 16 vCPUs (AMD EPYC, Intel Xeon).", "sketches of the reaction's routes from a model of springs: 4 s on 2 vCPUs (Intel Xeon).", "searches for saddles and their ends with a learned potential, and not DFT (282 atoms): 11 s on one shared H100.", "r²SCAN single point in our DFT code, 4 runs (282 atoms): 62 to 125 s each on 16 vCPUs (AMD EPYC 9R45, Intel Xeon 6975P-C).", "r²SCAN relaxation of a reaction's end in our DFT code, 8 runs (282 atoms): 105 to 515 s each on 16 vCPUs (AMD EPYC, AMD EPYC 9755, Intel Xeon).", "r²SCAN elastic band in our DFT code, 3 runs (282 atoms): 1,498 to 3,350 s each on 16 vCPUs (AMD EPYC, Intel Xeon).", "HSE06 relaxation in our DFT code (282 atoms): 221 s on 16 vCPUs (AMD EPYC).", "HSE06 single point with a search for lower states in our DFT code (282 atoms): 29 s on one H200.", "HSE06 relaxation of a reaction's end in our DFT code, 2 runs (282 atoms): 817 to 1,168 s each on 16 vCPUs (Intel Xeon).", "HSE06 elastic band in our DFT code (282 atoms): 6,968 s on 32 vCPUs (Intel Xeon).", "HSE06 single point with a search for lower states in our DFT code, 3 runs (282 atoms): 34 to 39 s each on one H100.", "HISS single point with a search for lower states in our DFT code, 3 runs (282 atoms): 44 to 48 s each on one H100.", "HISS single point with a search for lower states in our DFT code (282 atoms): 53 s on one H200.", "r²SCAN displacements of hydrogen in our DFT code, 3 runs (282 atoms): 337 to 675 s each on 16 vCPUs (Intel Xeon)."]}